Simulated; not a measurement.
{"formula": "(C4H6O4)(CH4N2S)2", "space_group": "P-1", "property": "spin–orbit splittings at the band edges", "method": {"name": "r²SCAN with spin–orbit coupling", "program": "dft", "known_error": "In our tests on 11 semiconductors with no atom heavier than tellurium, r²SCAN's split-off energies were typically 5% under the measured ones (in Carrier and Wei, arXiv:cond-mat/0403409), while its gaps are usually too narrow, and its spin splittings have had only one test against measurement (Sakano et al., arXiv:1205.3005)."}, "notes": ["The bands, and so the gap, were made self-consistent with spin–orbit coupling, with no atom moved.", "The crystal has an inversion, which with time reversal keeps every level twofold, so no band's spins are split.", "Coordinates of k are in the reciprocal axes of the conventional cell.", "The remaining notes are on the crystal's structure and ground state.", "In a crystal of molecules, the gap in r²SCAN+rVV10 was typically 35 to 45% narrower than by G₀W₀ in our tests."], "structure": {"cell": {"a": 5.942, "b": 7.294, "c": 8.393, "alpha": 99.75, "beta": 109.25, "gamma": 113.06}, "sites": [["C", "2i", 0.0252, 0.0967, 0.2968], ["C", "2i", 0.0689, 0.4108, 0.7729], ["C", "2i", 0.4175, 0.007, 0.9115], ["H", "2i", 0.0712, 0.2365, 0.3998], ["H", "2i", 0.0673, 0.7284, 0.0635], ["H", "2i", 0.0686, 0.0458, 0.6732], ["H", "2i", 0.2069, 0.1129, 0.2827], ["H", "2i", 0.2118, 0.613, 0.4613], ["H", "2i", 0.2866, 0.4024, 1.0156], ["H", "2i", 0.3434, 0.7256, 0.3219], ["O", "2i", 0.1574, 0.9176, 0.8749], ["O", "2i", 0.4816, 0.9082, 0.1777], ["N", "2i", 0.0988, 0.3592, 0.9199], ["N", "2i", 0.1824, 0.6495, 0.347], ["S", "2i", 0.3448, 0.548, 0.7364]], "relaxed_in": "r²SCAN+rVV10", "starting_structure": "a measured one from the Crystallography Open Database"}, "values": {"r²SCAN_gap_without_the_coupling_eV": 2.71, "r²SCAN_gap_with_the_coupling_eV": 2.71, "valence_top_at": "zone-boundary point k = (0, 0.5, 0)", "conduction_bottom_at": "near k = (−0.33, 0.33, 0.5)", "valence_spin_splitting_meV": 0, "valence_spin_splitting_coefficient_α_eV_Å": 0, "conduction_spin_splitting_meV": 0, "conduction_spin_splitting_coefficient_α_eV_Å": 0}, "ground_state": {"method": "r²SCAN+rVV10", "program": "dft", "energy_above_hull_meV_per_atom": 149, "magnetic_order": "none"}, "notes_on_the_results": {"notes": ["Without the coupling, neither edge is a threefold level that lies clear of the other bands, so no split-off energy is given."]}, "run_times": {"this_property": ["r²SCAN single point, 2 runs (30 atoms): 6 s (36 k-points) and 13 s (168 k-points) on 16 vCPUs (AMD EPYC).", "r²SCAN single point with band energies, 3 runs (30 atoms, 36 k-points): from 7 s (bands at 15 k-points) to 11 s (bands at 156 k-points) on 16 vCPUs (AMD EPYC), summing to 26 s.", "r²SCAN+SOC single point with band energies (30 atoms, 36 k-points, with a search for the band edges over many further k-points): 9 s on 16 vCPUs (AMD EPYC).", "Together these used 14 vCPU-minutes."]}}